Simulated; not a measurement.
{"material": "amorphous SiO₂/largely crystalline HfO₂ with an oxide layer of 50% Ca and 50% Dy", "family": "dipole layers between amorphous silica and largely crystalline hafnia", "design": {"dopant": "Ca", "codopant": "Dy", "share": 50}, "added_cations_1e14_per_cm2": {"Ca": 3.63, "Dy": 3.63}, "method": "Learned potentials made this structure. NEP89 quenched the two films, and PET-MAD relaxed them, and then, with every mass set to 25 u, melted the middle of the stack at 5000 K, held it at 3200 K for 4.5 ps, cooled it to 1400 K in 9 ps and then to 100 K, and relaxed it. r²SCAN in our DFT code at 500 eV (PAW, Γ point, dipole correction) then relaxed it for up to 12 steps, towards 0.12 eV/Å. Atoms tagged 0 stayed where the potentials put them, and those tagged 2 moved as one body. The undoped stacks' and crystalline oxides' values were calculated beforehand in our DFT code, with the same PAW files. A threshold shift is the vacuum step of a blank, which is the same stack with a layer of HfO₂, less this stack's. The learned potential is poor for open 4f shells, so it melted Y in place of Dy, and only the DFT relaxation tells the two apart. There Dy is trivalent, with its 4f electrons held in the core, so their levels are left out of the gap.", "check_against_measurements": "This method missed its check: for six elements, differences between mean shifts were 0.32 V off, where 0.25 was allowed and predicting no change gives 0.44. That supports a large change's direction, and not its size. The other quantities are unchecked. No measured shift was compared for Ca. Measured with Dy alone, in other stacks: about −0.25 V from a 1 nm cap, of which an unknown share reached the interface (Van Elshocht et al., Journal of Vacuum Science and Technology B 27, 209, 2009).", "limits": "There is no silicon channel, gate metal or fixed charge, and the layer was put at the interface by hand. The potentials have no explicit long-range electrostatics. PET-MAD's energies favour large dipoles more than r²SCAN's do, so it probably exaggerates differences between layers. The slab's free faces can set its gap. The melt's height is fixed by an assumed volume for each oxide, which the added thickness mostly repeats.", "note": "This is one small glass. Its step scatters from glass to glass by 0.6 to 1.2 V, depending on the layer, so only the mean of many is a prediction. A state's shares are as our DFT code divides it among the atoms, and another division would give other shares.", "caution": "Some of these results are doubtful; see the notes after them.", "zero_of_the_shifts": "The blank only adds HfO₂ to HfO₂, which should shift nothing, yet its vacuum step lies 0.26 ± 0.05 V from that of the stack with no layer, for an unknown cause. So the zero of these shifts is unsure by about that much, and those from the blank were mostly more negative than the measured ones.", "threshold_shift_of_all_cells_V": {"mean": -0.68, "standard_error": 0.082, "cells": 128, "mean_from_the_stack_with_no_layer": -0.415}, "r2SCAN": {"vacuum_step_hafnia_less_silica_eV": -0.479, "slab_gap_eV": 4.525, "highest_filled_state_shares": {"O": 0.95, "Si": 0.01, "Hf": 0.03, "Dy": 0.01, "Ca": 0.0}, "lowest_empty_state_shares": {"O": 0.4, "Si": 0.0, "Hf": 0.59, "Dy": 0.0, "Ca": 0.0}, "threshold_shift_V": -1.351, "largest_force_left_eV_per_angstrom": 0.094, "dopants": {"Ca": {"effective_coordination_number": 4.94, "oxygen_bond_angstrom": 2.329, "share_of_its_oxygens_on_Si": 0.48, "share_of_its_oxygens_on_Hf": 0.67}, "Dy": {"effective_coordination_number": 6.56, "oxygen_bond_angstrom": 2.331, "share_of_its_oxygens_on_Si": 0.46, "share_of_its_oxygens_on_Hf": 0.75}}, "Si_O_Si_bridges": 42, "oxygens_on_one_Si": 12, "O_O_bonds": 0}, "structure_from_the_learned_potentials": {"cell_angstrom": [10.5, 10.5, 29.0], "elements": "O O Si O O Si O O O O Si Si O Si O O Si Si Si O Si O O O Si Si O O O O Si Si O O O O Si O O O O O Si O Si Si O Si O O O O Si O O O O O O O O Si O Si Si Si O O Si O O O O O Hf O O O O O O Hf Hf Hf Hf O Hf Hf O O O O O O O Hf O Hf O O O O O O Hf O Hf Hf O O Hf O Hf O O O O O Hf Hf Hf O O Hf O O O Hf O O O Hf Hf O O Hf O O O O Hf Hf O O Dy Dy Ca O O Ca O O O O O Dy Dy O Ca O O Ca", "tags": "100111001101111001110010100101000110100000010100001100010110011111110101211221212111122111112222212112211222112221221111111122221112212212112222111111111111111111", "positions_angstrom": [[9.387, 5.719, 12.711], [4.109, 6.675, 7.471], [1.584, 4.051, 7.994], [9.373, 8.194, 11.765], [6.925, 4.915, 11.519], [1.93, 5.804, 10.547], [2.352, 7.379, 5.718], [8.678, 5.124, 7.611], [2.725, 5.366, 11.907], [8.304, 3.923, 9.594], [1.629, 8.667, 6.438], [8.039, 4.834, 12.703], [4.681, 1.061, 13.539], [2.582, 8.623, 9.371], [4.672, 8.664, 13.379], [1.655, 8.47, 8.064], [7.398, 9.168, 8.527], [4.469, 1.32, 15.155], [7.921, 8.016, 11.063], [6.847, 7.77, 12.243], [3.836, 0.393, 6.296], [2.869, 3.189, 7.526], [2.883, 1.375, 15.394], [0.127, 3.354, 7.83], [6.076, 7.987, 13.695], [7.943, 5.652, 6.247], [7.91, 9.407, 5.427], [7.966, 6.677, 10.092], [6.96, 10.434, 7.607], [4.15, 9.051, 9.275], [5.672, 6.67, 7.891], [6.789, 10.482, 5.986], [5.194, 10.15, 5.746], [2.655, 7.185, 10.104], [4.514, 0.909, 10.658], [5.534, 3.272, 6.652], [10.312, 6.976, 12.243], [0.074, 8.82, 5.95], [6.182, 8.06, 8.586], [6.534, 6.389, 6.559], [7.602, 4.289, 5.375], [2.514, 9.981, 6.044], [3.943, 3.288, 6.296], [1.682, 3.566, 13.634], [9.007, 8.393, 6.153], [4.904, 1.688, 12.055], [3.984, 0.674, 7.901], [2.973, 6.073, 6.465], [8.116, 2.613, 7.278], [3.692, 1.853, 5.542], [0.465, 6.324, 10.916], [1.83, 4.524, 9.557], [9.042, 3.619, 8.125], [3.614, 4.779, 5.642], [7.008, 1.477, 5.342], [3.937, 4.698, 14.022], [8.846, 6.849, 5.6], [5.534, 6.615, 14.514], [8.645, 3.318, 12.762], [8.65, 8.45, 7.751], [5.913, 5.393, 8.859], [3.782, 0.134, 9.452], [6.512, 1.927, 11.97], [7.606, 2.08, 13.202], [2.998, 4.034, 12.854], [7.262, 5.209, 9.913], [7.577, 5.2, 14.219], [3.926, 3.006, 12.01], [7.038, 2.917, 6.112], [7.723, 9.34, 10.106], [1.665, 5.462, 7.216], [2.215, 10.186, 9.896], [0.354, 5.943, 23.652], [6.768, 2.753, 14.428], [2.491, 4.16, 19.532], [7.994, 7.685, 21.643], [5.274, 0.689, 21.838], [2.283, 8.687, 15.258], [8.039, 2.433, 23.598], [3.805, 9.352, 19.972], [0.349, 2.444, 23.657], [0.77, 7.525, 15.671], [2.425, 7.694, 19.531], [10.311, 5.848, 18.272], [4.973, 6.012, 18.232], [0.347, 9.446, 23.658], [6.747, 4.184, 23.225], [7.533, 7.8, 19.488], [6.574, 9.684, 19.254], [1.315, 2.438, 19.551], [6.267, 7.621, 17.749], [9.137, 5.886, 19.983], [7.995, 4.182, 21.64], [8.039, 9.43, 23.604], [5.274, 4.189, 21.835], [1.496, 7.695, 23.229], [0.024, 0.691, 21.841], [2.397, 0.66, 19.529], [2.744, 7.7, 21.642], [3.804, 2.523, 20.026], [6.591, 5.813, 19.511], [7.994, 0.681, 21.645], [5.274, 7.692, 21.837], [9.172, 2.416, 19.997], [5.765, 4.44, 14.911], [0.022, 7.694, 21.842], [4.159, 2.44, 22.124], [6.745, 7.685, 23.228], [1.254, 9.368, 19.654], [4.675, 2.892, 15.767], [1.494, 0.694, 23.232], [8.044, 5.929, 23.598], [9.41, 2.438, 22.127], [3.899, 5.937, 20.004], [5.598, 2.437, 23.652], [2.79, 9.446, 23.603], [6.18, 5.091, 16.746], [8.818, 0.71, 17.841], [7.827, 4.152, 19.588], [10.244, 9.413, 18.199], [10.399, 2.445, 18.036], [10.024, 9.216, 16.121], [8.839, 7.624, 18.042], [7.796, 0.778, 19.562], [2.745, 4.192, 21.639], [2.795, 5.944, 23.593], [2.792, 2.447, 23.601], [9.412, 5.938, 22.126], [3.724, 4.376, 17.879], [3.663, 7.53, 17.922], [1.333, 5.94, 19.713], [9.408, 9.441, 22.13], [6.743, 0.684, 23.229], [3.62, 0.687, 18.049], [5.601, 5.938, 23.649], [4.162, 5.941, 22.121], [9.043, 9.442, 19.943], [0.024, 4.189, 21.841], [6.722, 2.472, 19.244], [9.753, 6.066, 16.131], [1.499, 4.192, 23.227], [4.157, 9.441, 22.128], [5.597, 9.437, 23.656], [2.745, 0.698, 21.646], [2.427, 3.702, 15.908], [3.259, 7.144, 13.987], [1.045, 0.344, 15.421], [8.452, 0.852, 13.712], [1.093, 4.238, 17.865], [10.131, 4.204, 14.586], [0.309, 2.58, 16.046], [5.469, 0.391, 16.072], [7.185, 8.521, 14.776], [0.914, 7.628, 17.802], [0.888, 0.583, 17.871], [4.822, 9.435, 17.841], [7.643, 6.822, 16.11], [0.796, 7.35, 13.45], [4.932, 2.433, 18.006], [1.974, 5.889, 15.502], [9.013, 4.138, 17.999], [7.842, 0.021, 15.6]]}, "structure_after_r2SCAN": {"cell_angstrom": [10.5, 10.5, 29.0], "elements": "O O Si O O Si O O O O Si Si O Si O O Si Si Si O Si O O O Si Si O O O O Si Si O O O O Si O O O O O Si O Si Si O Si O O O O Si O O O O O O O O Si O Si Si Si O O Si O O O O O Hf O O O O O O Hf Hf Hf Hf O Hf Hf O O O O O O O Hf O Hf O O O O O O Hf O Hf Hf O O Hf O Hf O O O O O Hf Hf Hf O O Hf O O O Hf O O O Hf Hf O O Hf O O O O Hf Hf O O Dy Dy Ca O O Ca O O O O O Dy Dy O Ca O O Ca", "tags": "100111001101111001110010100101000110100000010100001100010110011111110101211221212111122111112222212112211222112221221111111122221112212212112222111111111111111111", "positions_angstrom": [[9.162, 5.494, 12.641], [4.109, 6.675, 7.471], [1.584, 4.051, 7.994], [9.131, 8.038, 11.868], [6.768, 4.784, 11.412], [1.766, 5.756, 10.554], [2.352, 7.379, 5.718], [8.678, 5.124, 7.611], [2.498, 5.244, 11.923], [8.306, 3.9, 9.584], [1.629, 8.667, 6.438], [7.835, 4.575, 12.605], [4.476, 0.759, 13.294], [2.518, 8.565, 9.406], [4.248, 8.322, 13.226], [1.655, 8.47, 8.064], [7.398, 9.168, 8.527], [4.066, 0.89, 14.878], [7.742, 7.946, 11.041], [6.514, 7.68, 12.042], [3.836, 0.393, 6.296], [2.869, 3.189, 7.526], [2.471, 0.979, 14.965], [0.127, 3.354, 7.83], [5.685, 7.693, 13.481], [7.943, 5.652, 6.247], [7.91, 9.407, 5.427], [7.924, 6.617, 10.076], [6.96, 10.434, 7.607], [4.082, 8.95, 9.195], [5.672, 6.67, 7.891], [6.789, 10.482, 5.986], [5.194, 10.15, 5.746], [2.492, 7.157, 10.182], [4.534, 0.814, 10.511], [5.534, 3.272, 6.652], [10.065, 6.771, 12.184], [0.074, 8.82, 5.95], [6.182, 8.06, 8.586], [6.534, 6.389, 6.559], [7.602, 4.289, 5.375], [2.514, 9.981, 6.044], [3.943, 3.288, 6.296], [1.316, 3.277, 13.383], [9.007, 8.393, 6.153], [4.698, 1.575, 11.923], [3.984, 0.674, 7.901], [2.973, 6.073, 6.465], [8.116, 2.613, 7.278], [3.692, 1.853, 5.542], [0.26, 6.203, 10.837], [1.799, 4.496, 9.55], [9.042, 3.619, 8.125], [3.614, 4.779, 5.642], [7.008, 1.477, 5.342], [3.575, 4.33, 13.989], [8.846, 6.849, 5.6], [5.233, 6.242, 14.216], [8.456, 3.064, 12.673], [8.65, 8.45, 7.751], [5.913, 5.393, 8.859], [3.737, 0.036, 9.384], [6.255, 2.011, 11.938], [7.412, 1.829, 13.106], [2.669, 3.791, 12.738], [7.228, 5.159, 9.88], [7.274, 4.839, 14.092], [3.625, 2.811, 11.863], [7.038, 2.917, 6.112], [7.698, 9.305, 10.11], [1.665, 5.462, 7.216], [2.199, 10.128, 9.919], [-0.31, 5.448, 23.356], [6.687, 2.334, 14.488], [1.906, 3.678, 19.238], [7.331, 7.189, 21.348], [4.61, 0.194, 21.543], [2.017, 8.218, 15.342], [7.375, 1.938, 23.302], [3.181, 8.868, 19.649], [-0.315, 1.948, 23.362], [0.389, 7.109, 15.534], [1.824, 7.216, 19.254], [9.752, 5.368, 18.023], [4.412, 5.518, 17.985], [-0.317, 8.951, 23.363], [6.083, 3.689, 22.929], [6.905, 7.369, 19.196], [5.941, 9.25, 18.898], [0.704, 1.971, 19.267], [5.679, 7.146, 17.471], [8.538, 5.377, 19.691], [7.331, 3.687, 21.344], [7.375, 8.934, 23.308], [4.61, 3.694, 21.539], [0.833, 7.199, 22.934], [-0.64, 0.196, 21.546], [1.793, 0.173, 19.232], [2.081, 7.205, 21.347], [3.178, 2.0, 19.724], [6.002, 5.345, 19.258], [7.331, 0.186, 21.35], [4.61, 7.197, 21.541], [8.557, 1.94, 19.701], [5.47, 3.978, 14.736], [-0.642, 7.199, 21.547], [3.495, 1.944, 21.828], [6.081, 7.189, 22.932], [0.626, 8.899, 19.421], [4.328, 2.425, 15.511], [0.831, 0.199, 22.937], [7.38, 5.433, 23.302], [8.746, 1.943, 21.831], [3.289, 5.43, 19.718], [4.934, 1.942, 23.356], [2.126, 8.95, 23.307], [5.718, 4.682, 16.509], [8.261, 0.243, 17.552], [7.251, 3.677, 19.281], [9.659, 8.952, 17.955], [9.843, 1.98, 17.742], [9.591, 8.751, 15.866], [8.264, 7.181, 17.794], [7.19, 0.309, 19.259], [2.082, 3.697, 21.343], [2.131, 5.449, 23.298], [2.128, 1.952, 23.305], [8.748, 5.443, 21.83], [3.214, 3.854, 17.601], [3.085, 6.992, 17.66], [0.741, 5.442, 19.465], [8.744, 8.946, 21.834], [6.08, 0.189, 22.934], [2.974, 0.184, 17.704], [4.938, 5.442, 23.353], [3.498, 5.446, 21.825], [8.394, 8.978, 19.662], [-0.64, 3.694, 21.545], [6.137, 2.01, 18.928], [9.304, 5.703, 15.921], [0.836, 3.696, 22.932], [3.494, 8.946, 21.832], [4.933, 8.942, 23.36], [2.081, 0.203, 21.35], [2.026, 3.241, 15.667], [2.925, 6.76, 13.915], [0.653, -0.097, 15.246], [8.134, 0.463, 13.376], [0.556, 3.782, 17.574], [9.814, 3.902, 14.518], [-0.104, 2.093, 15.785], [4.962, -0.091, 15.823], [6.746, 8.223, 14.605], [0.362, 7.168, 17.633], [0.313, 0.105, 17.616], [4.185, 8.923, 17.464], [7.174, 6.479, 15.865], [0.581, 7.124, 13.359], [4.349, 1.87, 17.752], [1.467, 5.394, 15.294], [8.464, 3.659, 17.686], [7.379, -0.242, 15.316]]}, "notes_on_the_results": {"known_limit": "Where our DFT code holds a lanthanide's 4f shell in the core, it uses pslibrary's PAW files with an added f projector. That projector was set by agreement with VASP, so a repeat in VASP isn't wholly independent. "}, "run_times": ["melt and quench of 2 cells with the learned potential PET-MAD, 64 runs (162 atoms): 2,986 to 5,353 s each on 4 vCPUs (AMD EPYC, Intel Xeon).", "r²SCAN relaxation in our DFT code, 128 runs (162 atoms): 137 to 1,012 s each on 16 vCPUs (AMD EPYC, Intel Xeon).", "HSE06 single point in our DFT code, 4 runs (162 atoms): 480 to 729 s each on 16 vCPUs (AMD EPYC)."]}